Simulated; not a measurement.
{"formula": "Cu2MgO4", "space_group": "Pbcm", "property": "spin–orbit splittings at the band edges", "method": {"name": "r²SCAN with spin–orbit coupling", "program": "dft", "known_error": "In our tests on 11 semiconductors with no atom heavier than tellurium, r²SCAN's split-off energies were typically 5% under the measured ones (in Carrier and Wei, arXiv:cond-mat/0403409), while its gaps are usually too narrow, and its spin splittings have had only one test against measurement (Sakano et al., arXiv:1205.3005)."}, "notes": ["The bands, and so the gap, were made self-consistent with spin–orbit coupling, with no atom moved.", "The crystal has an inversion, which with time reversal keeps every level twofold, so no band's spins are split.", "Coordinates of k are in the reciprocal axes of the conventional cell.", "The remaining notes are on the crystal's structure and ground state.", "In our tests on oxides and fluorides of Cu or Ag that is beyond divalent, the gap in r²SCAN was typically 45 to 65% narrower than HSE06's, which may itself be too wide."], "structure": {"cell": {"a": 3.053, "b": 9.854, "c": 9.059}, "sites": [["Cu", "8e", 0.1494, 0.1148, 0.0696], ["Mg", "4d", 0.3808, 0.8479, 0.25], ["O", "4c", 0.4978, 0.25, 0], ["O", "4d", 0.1237, 0.2005, 0.25], ["O", "8e", 0.1301, 0.0447, 0.6168]], "relaxed_in": "r²SCAN", "starting_structure": "a calculated one from the Materials Project"}, "values": {"r²SCAN_gap_without_the_coupling_eV": 0.69, "r²SCAN_gap_with_the_coupling_eV": 0.69, "valence_top_at": "near k = (0.03, 0.17, 0.5)", "conduction_bottom_at": "near k = (0.33, 0, 0)", "valence_spin_splitting_meV": 0, "valence_spin_splitting_coefficient_α_eV_Å": 0, "conduction_spin_splitting_meV": 0, "conduction_spin_splitting_coefficient_α_eV_Å": 0}, "ground_state": {"method": "r²SCAN", "program": "dft", "energy_above_hull_meV_per_atom": 12, "magnetic_order": "none"}, "notes_on_the_results": {"notes": ["Without the coupling, neither edge is a threefold level that lies clear of the other bands, so no split-off energy is given."]}, "run_times": {"this_property": ["r²SCAN+SOC single point with band energies (28 atoms, 81 k-points, with a search for the band edges over many further k-points): 30 s on 16 vCPUs (AMD EPYC)."]}}